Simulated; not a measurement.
{"formula": "PbMnNpO5", "space_group": "P-1", "property": "magnetic ground state among collinear orders", "method": {"name": "r²SCAN+U (U = 1.7 eV on Mn)", "program": "dft", "known_error": "On oxides and halides with a U in our tests, it told rightly whether a magnet has a net moment or is an antiferromagnet in 158 of 184, missed measured ordered moments by 0.3 μB on average, and gave an order to 10 of 11 that really have none."}, "notes": ["The moments are spins alone, and a site's is that within a sphere whose radius is about 0.4 of its atom's shortest bond.", "A label such as Np2 counts that element's sites, in the structure's order.", "The values with spin–orbit coupling rest on a further run, with no atom moved and the spins started along c. All the others leave it out. A small change in an actinide's spin doesn't show that the coupling matters little.", "A partly filled 5f shell has several states in r²SCAN, and a calculation can end in one that is up to 0.1 eV per atom above the lowest, with another gap and another ranking of the magnetic orders. An order of the 5f electrons can distort a crystal far more here than it really does: in our tests it strained a cubic one by 3.5%.", "The moments on neptunium are the spins alone, without the orbital moment, which opposes the spin and is usually as large or larger. The real moments on neptunium, and their order, may be quite different, or they may vanish.", "r²SCAN puts the filled 5f levels of neptunium too high and the empty ones too low, so the real gap may be much wider than r²SCAN's, as it was by 1.5 to 2 eV in our tests of three dioxides.", "With spin–orbit coupling a gap in r²SCAN+U is usually too narrow, so it needn't be nearer the real one than the gap without."], "caution": "Some of these results are doubtful; see the notes after them.", "structure": {"cell": {"a": 5.925, "b": 6.321, "c": 7.952, "alpha": 100.39, "beta": 110.16, "gamma": 108.35}, "sites": [["Pb", "2i", 0.0822, 0.4434, 0.7575], ["Mn", "2i", 0.3987, 0.0305, 0.7082], ["Np", "1a", 0, 0, 0], ["Np", "1h", 0.5, 0.5, 0.5], ["O", "2i", 0.2047, 0.8506, 0.1716], ["O", "2i", 0.2066, 0.3515, 0.224], ["O", "2i", 0.2701, 0.6946, 0.5425], ["O", "2i", 0.2708, 0.0934, 0.9097], ["O", "2i", 0.293, 0.2515, 0.5753]], "relaxed_in": "r²SCAN+U (U = 1.7 eV on Mn)", "starting_structure": "a calculated one from the Alexandria database"}, "values": {"magnetic_order": "ferromagnetic", "kind_of_order_is_decided_in_this_method": true, "net_moment_μB_per_formula_unit": 6.0, "magnetisation_T": 0.56, "site_moments_μB": {"Mn": 3.98, "Np2": 1.14, "Np1": 1.14, "O2": -0.05, "O5": -0.04, "O4": -0.04, "O1": -0.04}, "with_spin_orbit": {"sizes_of_spin_moments_μB": {"Mn": 3.98, "Np": 1.06}, "net_spin_moment_μB_per_formula_unit": 5.94}, "without_it_on_the_same_k_points": {"sizes_of_spin_moments_μB": {"Mn": 3.98, "Np": 1.14}, "net_spin_moment_μB_per_formula_unit": 6.0}, "list_of_orders_from_another_structure_or_filling": [{"order": "parallel spins", "energy_meV_per_magnetic_atom": 0}, {"order": "spins opposed in half of the Mn–Np pairs at 3.63 Å, none at 3.77 Å, all of the Np–Np pairs at 4.06 Å and half of the Mn–Mn pairs at 4.22 Å", "energy_meV_per_magnetic_atom": 8.8}, {"order": "spins opposed in 1/4 of the Mn–Np pairs at 3.63 Å, 1/4 at 3.77 Å, half of the Np–Np pairs at 4.06 Å and half of the Mn–Mn pairs at 4.22 Å", "energy_meV_per_magnetic_atom": 12.8}, {"order": "spins opposed in half of the Mn–Np pairs at 3.63 Å, all at 3.77 Å, all of the Np–Np pairs at 4.06 Å and half of the Mn–Mn pairs at 4.22 Å (0.9 μB on Np)", "energy_meV_per_magnetic_atom": 39}, {"order": "Mn opposed to Np (spins opposed in all of the Mn–Np pairs at 3.63 Å, all at 3.77 Å, none of the Np–Np pairs at 4.06 Å and none of the Mn–Mn pairs at 4.22 Å) (0.8 μB on Np)", "energy_meV_per_magnetic_atom": 49}]}, "ground_state": {"method": "r²SCAN+U", "program": "dft", "energy_above_hull_meV_per_atom": 42}, "notes_on_the_results": {"notes": ["By their coarse meshes of k-points, the list's energies can be several meV off.", "The runs in the list of orders had another structure, spin state or filling of the orbitals than the ground state, so their energies don't measure the coupling of its spins.", "The crystal's relaxation began in space group C2/c with 16 atoms in the primitive cell, and didn't keep that symmetry.", "The pairs that O bridges at over 140° are Mn–O–Np at 3.83 Å (149°).", "This is the lowest state found from 18 collinear starts. The list's distances and energies, per Mn or Np atom, are from rougher runs with fewer k-points, on the structure to which parallel spins first relaxed. With the two compared states relaxed and with the full k-points, the best other state lies 5.7 meV per Mn or Np atom higher. The list leaves out further states, from +13.0 up.", "Parallel spins gain 68 meV per Mn or Np atom by a distortion that changes the crystal's symmetry, to which an opposed order led, and the comparison allows for that. Much of that gain may come from another filling of the f orbitals, and not from the atoms' moves."]}}